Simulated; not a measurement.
{"molecule": "V(SiMe3)Cl3", "what": "The cross section and rate for the ionisation of trichloro(trimethylsilyl)vanadium by electrons, with its polarisability, in the gas", "formula": "C3H9Cl3SiV", "ligands": {"SiMe3": "trimethylsilyl"}, "about": "Each species is calculated as one molecule in vacuum, in its lowest form found. Molecules are chosen to fill series, and some have never been made.", "series": ["The ions of M(SiMe3)Cl3, in the gas", "The ions of VCl3X, in the gas"], "method": {"structure": "The lowest form found of the neutral, a doublet, from starts that the learned potential OrbMol-v2 proposed. It was relaxed in ωB97X-D3(BJ), in PySCF.", "cross_section": "The binary-encounter-Bethe (BEB) model of Kim and Rudd (Phys. Rev. A 50, 3954), a formula with no fitted constant, on the binding and kinetic energies of Hartree–Fock orbitals from PySCF 2.15.1. Those are in def2-TZVP. The level with the largest share (44%) of the orbital that ωB97X-D3(BJ)'s ion lacks is moved to ωB97M-V's vertical ionisation energy, as is any that lies above that, and the others keep Hartree–Fock's energies, which are often too deep. The rates depend strongly on those levels, so they're rougher than the peak. It's the total over all the ions that a collision gives, but leaves out excitation followed by autoionisation. Orbitals of like energies are listed together. Atoms beyond Ne have that basis uncontracted, and SBKJC core potentials, after Huo and Kim (Chem. Phys. Lett. 319, 576). Ionisation from those cores is left out.", "on_G₀W₀'s_levels": "The same sum, on ωB97X-D3(BJ)'s orbitals in that basis, with their binding energies from PySCF's G₀W₀ (density-fitted, by analytic continuation), and with no level moved. Each estimates a band of the photoelectron spectrum, without spin–orbit coupling, though beyond about 20 eV a real band often breaks up into satellites. Levels that DFT puts deeper than 40 eV only keep DFT's energies, and are marked so. A level's make-up is Löwdin's, in the free atoms' orbitals. Each spin has levels of its own, which only roughly stand for the ion's multiplets.", "dipole_and_polarisability": "ωB97M-V without its VV10 term, in PySCF, with all electrons in x2c-TZVPPall and diffuse functions. The polarisability is the electronic part alone, from the dipole in small static fields."}, "checks_against_measurements": ["On 1 measured peak cross section of a transition metal's compound, BEB on Hartree–Fock's levels is off by 0.30 Å² (2.0%), but that is too few to judge. BEB on G₀W₀'s levels is off by 9.7%.", "The rates, and the cross sections away from the peak, aren't checked.", "On 23 measured first photoelectron bands of transition metals' compounds (mostly closed shells), G₀W₀ is off by a mean of 0.25 eV (2.6%) and at most 0.7 eV, which passes the limit of 5% that was set beforehand. Their deeper levels aren't checked.", "On 16 measured polarisabilities (of hydrides, halides, three metallocenes and OsO4), ωB97M-V is off by a mean of 0.31 Å³ (3.6%), which passes the limit of 6% that was set beforehand, as do its trends. It had no case like this one, so this counts as unchecked."], "doubts": ["Some of these results are doubtful; see the notes after them."], "vertical_ionisation_energy_eV": {"ωB97M-V": 8.33, "PBE0-D3(BJ)": 8.27, "r²SCAN-D4": 7.91, "B2GP-PLYP-D3(BJ)": 7.85}, "Hartree–Fock_orbitals_[binding_eV,kinetic_eV,electrons]": [[10.7, 36.3, 1], [11.9, 47.2, 1, "moved to the ionisation energy"], [12.2, 24.0, 2], [12.3, 27.6, 3], [12.4, 60.3, 1], [12.5, 28.4, 1], [12.7, 24.1, 2], [13.2, 23.5, 5], [13.3, 23.0, 1], [13.6, 35.8, 1], [14.0, 30.8, 4], [14.9, 26.7, 3], [15.3, 25.4, 3], [15.3, 34.8, 1], [15.8, 37.3, 2], [15.8, 43.5, 1], [15.9, 23.8, 2], [16.1, 33.2, 1], [16.3, 22.5, 1], [16.4, 85.5, 1], [17.4, 25.4, 1], [18.4, 19.7, 1], [25.7, 33.1, 4], [26.9, 28.2, 2], [29.1, 16.1, 4], [29.7, 15.4, 2], [57.5, 74.6, 3], [59.1, 75.0, 2], [60.2, 75.1, 1], [91.2, 41.2, 2], [305.4, 435.9, 6]], "BEB_cross_section_Å²": {"10 eV": 0.134, "12 eV": 0.361, "15 eV": 2.29, "20 eV": 7.83, "30 eV": 15.5, "50 eV": 21.9, "70 eV": 23.2, "100 eV": 22.5, "200 eV": 17.8, "500 eV": 10.4, "1000 eV": 6.3}, "its_peak": {"eV": 74, "Å²": 23.2}, "BEB_rate_coefficient_for_Maxwellian_electrons_m³_per_s": {"kT = 2 eV": {"value": 3.9e-16, "with_the_methods'_highest_and_lowest_ionisation_energies": [3.9e-16, 4.4e-16]}, "kT = 3 eV": {"value": 3.6e-15, "with_the_methods'_highest_and_lowest_ionisation_energies": [3.6e-15, 3.8e-15]}, "kT = 5 eV": {"value": 2.7e-14, "with_the_methods'_highest_and_lowest_ionisation_energies": [2.7e-14, 2.7e-14]}, "kT = 10 eV": {"value": 1.5e-13, "with_the_methods'_highest_and_lowest_ionisation_energies": [1.5e-13, 1.5e-13]}}, "on_G₀W₀'s_levels": {"G₀W₀_levels_[binding_eV,kinetic_eV,electrons,make-up]": [[8.9, 59.6, 1, "46% V 3d, 25% Si 3p"], [8.9, 95.8, 1, "53% V 3d, 43% Cl 3p"], [9.3, 72.3, 1, "53% V 3d"], [11.4, 25.6, 2, "73% Cl 3p"], [11.4, 28.0, 4, "53% C 2p, 24% Cl 3p"], [11.9, 24.8, 3, "84% Cl 3p"], [12.2, 53.4, 1, "53% Cl 3p, 38% V 3d"], [12.3, 25.1, 6, "86% Cl 3p"], [12.9, 35.5, 4, "78% Cl 3p"], [13.6, 30.3, 1, "80% Cl 3p"], [13.7, 34.0, 1, "69% Cl 3p"], [14.0, 27.2, 3, "56% C 2p, 36% H 1s"], [14.2, 26.0, 3, "57% C 2p, 35% H 1s"], [14.8, 23.9, 5, "56% C 2p, 31% H 1s"], [15.0, 22.7, 1, "54% C 2p, 29% H 1s"], [16.0, 21.0, 2, "50% C 2p, 27% Si 3s"], [22.4, 34.0, 4, "52% C 2s, 37% H 1s"], [23.3, 28.3, 2, "48% C 2s, 32% H 1s"], [24.4, 16.4, 4, "94% Cl 3s"], [24.9, 15.7, 2, "86% Cl 3s"], [49.1, 73.8, 2, "99% V 3p", "DFT's"], [50.9, 74.2, 4, "99% V 3p", "DFT's"], [77.9, 40.8, 2, "98% V 3s", "DFT's"], [279.3, 435.5, 6, "99% C 1s", "DFT's"]], "BEB_cross_section_Å²": {"10 eV": 0.136, "12 eV": 0.637, "15 eV": 3.81, "20 eV": 10.5, "30 eV": 19.2, "50 eV": 25.9, "70 eV": 27.0, "100 eV": 26.0, "200 eV": 20.3, "500 eV": 11.8, "1000 eV": 7.09}, "its_peak": {"eV": 70, "Å²": 27.0}, "BEB_rate_coefficient_for_Maxwellian_electrons_m³_per_s": {"kT = 2 eV": 5.8e-16, "kT = 3 eV": 5.2e-15, "kT = 5 eV": 3.6e-14, "kT = 10 eV": 1.9e-13}, "agreement": "Its first level, at 8.88 eV, is 7% above ωB97M-V's vertical ionisation energy. Its peak is 16% above that on Hartree–Fock's levels, and its rate at kT = 3 eV is 45% above theirs."}, "in_ωB97M-V": {"dipole_moment_D": 2.39, "mean_polarisability_Å³": 21.8}, "atoms_in_ωB97X-D3(BJ)_Å": "V 0.000 0.000 0.000; C -3.310 -1.155 0.171; Si -1.588 -1.827 0.425; C -1.189 -3.212 -0.760; C -1.305 -2.339 2.198; H -3.470 -0.849 -0.873; H -4.050 -1.934 0.421; H -3.494 -0.287 0.821; H -0.141 -3.533 -0.654; H -1.837 -4.079 -0.545; H -1.355 -2.907 -1.803; H -1.996 -3.163 2.449; H -1.496 -1.505 2.889; H -0.275 -2.692 2.352; Cl -0.705 1.257 1.601; Cl -0.692 0.196 -2.009; Cl 1.755 -1.137 0.519", "notes_on_the_results": {"doubts": ["In the reference determinant of B2GP-PLYP-D3(BJ), V(SiMe3)Cl3 is a mixture of spins (⟨S²⟩ is 1.12, against 0.75 for a pure doublet), which makes B2GP-PLYP-D3(BJ) less sure."]}, "run_times": ["ωB97X-D3(BJ) relaxations of a neutral species, with its vibrations, and its single points in four functionals and with spin–orbit coupling, and its ions at that structure, its Hartree–Fock orbitals and its dipole in small fields, in PySCF (17 atoms): 3,942 s on 8 vCPUs (AMD EPYC).", "ωB97X-D3(BJ) single points of a neutral and its cation, with the neutral's Hartree–Fock orbitals and G0W0 levels, in PySCF (17 atoms): 571 s on 8 vCPUs (AMD EPYC)."]}